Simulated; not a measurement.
{"formula": "LaZn2", "space_group": "Imma", "property": "Raman spectrum", "method": {"name": "harmonic modes at Γ, from force constants by perturbation theory in r²SCAN", "program": "The DFT code, with our own scripts for the modes and their symmetries", "known_error": "In our tests on 8 metals, half of 23 measured Raman lines were met within 2.1%, but three were 13 to 15% off."}, "notes": ["The lines' areas aren't calculated.", "The k-points can move a metal's low modes far: in our tests a denser mesh raised one by half in one metal, and made a large imaginary one real in another."], "caution": "Some of these results are doubtful; see the notes after them.", "values": {"lines_allowed_by_symmetry": 9, "strongest_line_cm-1": null, "strongest_line_percent_of_area": null, "strongest_line_efficiency_1e-9_per_cm_per_sr": null, "total_efficiency_1e-9_per_cm_per_sr": null, "lines": [{"frequency_cm-1": 65, "symmetry": "Ag", "kinetic_energy_and_motion": "La 67%, Zn 33%"}, {"frequency_cm-1": 71, "symmetry": "B3g", "kinetic_energy_and_motion": "La 74%, Zn 26%"}, {"frequency_cm-1": 94, "symmetry": "B2g", "kinetic_energy_and_motion": "La 91%"}, {"frequency_cm-1": 108, "symmetry": "B1g", "kinetic_energy_and_motion": "Zn 100%"}, {"frequency_cm-1": 113, "symmetry": "B3g", "kinetic_energy_and_motion": "Zn 99%"}, {"frequency_cm-1": 137, "symmetry": "Ag", "kinetic_energy_and_motion": "Zn 69%, La 31%"}, {"frequency_cm-1": 158, "symmetry": "B3g", "kinetic_energy_and_motion": "Zn 74%, La 26%"}, {"frequency_cm-1": 168, "symmetry": "B2g", "kinetic_energy_and_motion": "Zn 91%"}, {"frequency_cm-1": 170, "symmetry": "Ag", "kinetic_energy_and_motion": "Zn 98%"}], "optical_modes_by_where_symmetry_allows_them": {"Raman": "3Ag + B1g + 2B2g + 3B3g", "infrared": "2B1u + 2B2u + B3u", "neither Raman nor infrared": "Au"}}, "structure": {"cell": {"a": 4.67, "b": 7.611, "c": 7.466}, "sites": [["La", "4e", 0, 0.25, 0.0425], ["Zn", "8h", 0, 0.0632, 0.6636]], "relaxed_in": "r²SCAN", "starting_structure": "a calculated one from the Materials Project"}, "ground_state": {"method": "r²SCAN", "program": "dft", "energy_above_hull_meV_per_atom": 0, "magnetic_order": "none"}, "notes_on_the_results": {"notes": ["In r²SCAN the crystal has no gap, so any laser would be in resonance.", "A separate calculation of its harmonic spectrum, by frozen waves, found no imaginary mode at its own wavevectors.", "The remaining notes are on the crystal's structure and ground state.", "Learned potentials relaxed some other structures of this formula and put them higher, and DFT didn't calculate them, so one may still be lower."]}, "run_times": {"this_property": ["r²SCAN DFPT Γ-point phonons with their ground state (6 atoms, 768 k-points): 5.5 min on 16 vCPUs (AMD EPYC)."]}}